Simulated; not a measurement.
{"formula": "Ta2C", "space_group": "Pnma", "property": "relaxed structure and formation energy", "method": {"name": "r²SCAN", "program": "our DFT code", "known_error": "On alloys and other crystals with few anions or none in our tests, it missed measured formation enthalpies by 0.05 eV per atom and volumes by 1.5% on average. Its competing phases and elements may have used any of our builds. Put on one zero, their energies agreed within 0.13 meV per atom in nine of ten, but about one magnetic run in fifty ended in another state."}, "notes": ["A learned potential took the relaxation's first steps, and DFT finished it. No distortion of lower symmetry was looked for, except any that an order of spins or orbitals brings, so the crystal may be unstable against one.", "The values with spin–orbit coupling rest on a further run, with no atom moved. All the others leave it out. In our tests on six compounds, our DFT code and VASP differed by 0.01 eV per atom on average in the coupling's effect on the formation energy.", "The hull is built from a list of measured and predicted phases of these elements, in the same method. Most of those were relaxed by a learned potential and then loosely by DFT, which in a few left the potential's cell as it was.", "In our tests the cohesive energies of 22 transition metals missed by 0.4 eV per atom on average, and a compound carries its elements' errors in proportion.", "The states at the Fermi level are averaged over about 0.1 eV.", "A label such as Ta1 counts that element's sites, in the structure's order.", "The formation energy is relative to bcc Ta and graphite."], "structure": {"cell": {"a": 10.912, "b": 3.072, "c": 4.934}, "sites": [["Ta", "4c", 0.0456, 0.25, 0.2501], ["Ta", "4c", 0.2043, 0.25, 0.7357], ["C", "4c", 0.3772, 0.25, 0.4908]], "relaxed_in": "r²SCAN", "before_relaxation": {"source": "a calculated one from the Alexandria database", "space_group": "Pnma", "cell": {"a": 10.949, "b": 3.09, "c": 4.962}, "sites": [["Ta", "4c", 0.0452, 0.25, 0.2492], ["Ta", "4c", 0.2045, 0.25, 0.737], ["C", "4c", 0.3767, 0.25, 0.4912]]}}, "values": {"formation_energy_eV_per_atom": -0.688, "energy_above_hull_meV_per_atom": 10, "cohesive_energy_eV_per_atom": 8.53, "band_gap_eV": 0.0, "states_at_fermi_level_per_eV_per_atom": 0.18, "unenhanced_sommerfeld_coefficient_mJ_per_K2_per_mol_of_atoms": 0.42, "density_g_per_cm3": 15.02, "volume_Å3_per_atom": 13.78, "magnetic_order": "none", "formation_energy_with_spin_orbit_eV_per_atom": -0.7, "band_gap_with_spin_orbit_eV": 0.0, "states_at_fermi_level_with_spin_orbit_per_eV_per_atom": 0.16, "dimensions_of_bonding": 3, "is_polar": false, "nearest_neighbours_Å": {"Ta–C": 2.17}, "neighbours": {"Ta1": "3 C (2 at 2.17 and 1 at 2.19 Å) and 12 Ta (1 at 2.96, 7 at 3.07 and 4 at 3.13 Å)", "Ta2": "3 C (2 at 2.18 and 1 at 2.24 Å) and 12 Ta (1 at 2.96, 7 at 3.07 and 4 at 3.13 Å)", "C": "6 Ta at 2.17 to 2.24 Å [CTa₆ octahedron]"}, "lowest_mixture_of_other_formulas": [{"formula": "Ta3C2", "space_group": "R-3m", "share_of_atoms": 0.833, "formation_energy_eV_per_atom": -0.707, "structure_is_from": "Alexandria"}, {"formula": "Ta", "space_group": "P-42_1m", "share_of_atoms": 0.167, "formation_energy_eV_per_atom": -0.01, "lies_below_the_elements_reference": true, "structure_is_from": "the Materials Project"}], "energy_above_that_mixture_meV_per_atom": -97}, "measured": ["Measured on Ta2C (hexagonal): band gap 0 eV (metallic, no gap).", "Measured on Ta2C (hexagonal): cohesive energy 8.58 eV per atom (atomization energy from thermochemical data at 298 K).", "Measured on Ta2C (Mo2C type): density 15.04 g/cm³.", "Measured on Ta2C (hexagonal): density 15.1 g/cm³ (298 K).", "Measured on Ta2C (Mo2C type, P-3m1): density 14.8 g/cm³ (pycnometer).", "Measured on Ta2C (P-3m1): formation enthalpy -51 kcal/mol (298 K).", "Measured on Ta2C (P-3m1): formation enthalpy -200.4 kJ/mol (powder, 298 K, torsion-effusion CO equilibrium pressures at 1740-1900 K).", "Measured on Ta2C (P-3m1): formation enthalpy -0.737 eV/atom (298 K).", "Measured on Ta2C (P-3m1): volume 13.77 Å³/atom (293 K, diffraction)."], "notes_on_the_results": {"notes": ["Through its 3 C, Ta1 shares edges with 3 Ta, and corners with 9 Ta (Ta–C–Ta 90 to 180°). Through its 3 C, Ta2 shares an edge with 1 Ta, and corners with 13 Ta (Ta–C–Ta 88 to 180°).", "The crystal lies 10 meV per atom above another structure of this formula, a measured one (COD 8101059) in space group P-3m1. That structure has a formation energy of −0.698 eV per atom and 13.8 Å³ per atom, and is listed with 3 atoms in its primitive cell. On its own mesh of k-points, that structure's gap is zero in r²SCAN.", "The relaxed crystal is itself among the listed phases, one built by analogy with a form of Nb₂C.", "No lower state came from starting with parallel spins.", "Its electrons could fill whole bands, but these overlap the next by at least 1.13 eV."]}, "run_times": {"relaxation_and_ground_state": ["The learned potential PET-MAD, first guess at the structure, which DFT may not use (12 atoms): 14 s on 4 vCPUs (Intel Xeon).", "Our DFT code, r²SCAN single point, 4 runs (12 atoms): from 9 s (216 k-points, light settings) to 16 s (216 k-points, spin-polarised, light settings) on 4 vCPUs (AMD EPYC), summing to 51 s.", "Our DFT code, r²SCAN single point (12 atoms, 560 k-points): 7 s on 16 vCPUs (AMD EPYC).", "Our DFT code, r²SCAN relaxation (12 atoms, 240 k-points, 6 steps): 9 s on 16 vCPUs (AMD EPYC).", "Our DFT code, r²SCAN single point with band energies (12 atoms, 264 k-points, bands at 258 k-points): 10 s on 16 vCPUs (AMD EPYC).", "Our DFT code, r²SCAN single point with density of states (12 atoms, 120 k-points, 960-point k-mesh for the density of states): 7 s on 16 vCPUs (AMD EPYC).", "Our DFT code, r²SCAN+SOC single point with density of states (12 atoms, 120 k-points, 960-point k-mesh for the density of states): 17 s on 16 vCPUs (AMD EPYC).", "Together these used 18 vCPU-minutes."]}}